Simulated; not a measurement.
{"formula": "Co3Ge2", "space_group": "R-3m", "property": "magnetic ground state among collinear orders", "method": {"name": "r²SCAN", "program": "dft", "known_error": "On metals of V to Ni other than oxides and halides in our tests, it told rightly whether a magnet has a net moment or is an antiferromagnet in 82 of 96, made strong magnets' net moments 14% too large on average, and gave moments to 13 of 22 that have no magnetic order. Its competing phases and elements may have used one too. Put on one zero, their energies agreed within 0.13 meV per atom in nine of ten, but about one magnetic run in fifty ended in another state."}, "notes": ["The moments are spins alone, and a site's is that within a sphere whose radius is about 0.4 of its atom's shortest bond.", "A label such as Ge1 counts that element's sites, in the structure's order.", "r²SCAN puts the magnetic metals Cr, Fe and Co too low in energy beside many of their compounds, so one that has been made can seem unstable, most of all where that element is among its competing phases.", "r²SCAN can give a metal moments that are too large, or that the real one lacks, and can choose the wrong order."], "caution": "Some of these results are doubtful; see the notes after them.", "structure": {"cell": {"a": 4.943, "c": 18.397}, "sites": [["Co", "18h", 0.1656, 0.8344, 0.4384], ["Ge", "6c", 0, 0, 0.1176], ["Ge", "6c", 0, 0, 0.3321]], "relaxed_in": "r²SCAN", "starting_structure": "a calculated one from the Open Quantum Materials Database"}, "values": {"magnetic_order": "antiferromagnetic", "kind_of_order_is_decided_in_this_method": true, "net_moment_μB_per_formula_unit": 0.0, "site_moments_μB": {"Co": [1.14, -1.14], "Ge1": [0.08, -0.08]}, "list_of_orders": [{"order": "the ground state's order (spins opposed in none of the Co–Co pairs at 2.46 Å, none at 2.65 Å and all at 3.88 Å)", "energy_meV_per_magnetic_atom": -28}, {"order": "spins opposed in 2/3 of the Co–Co pairs at 2.46 Å, 1/3 at 2.65 Å and 1/3 at 3.88 Å", "energy_meV_per_magnetic_atom": -2.4}, {"order": "parallel spins", "energy_meV_per_magnetic_atom": 0}, {"order": "spins opposed in none of the Co–Co pairs at 2.46 Å, all at 2.65 Å and all at 3.88 Å", "energy_meV_per_magnetic_atom": 0.0}]}, "ground_state": {"method": "r²SCAN", "program": "dft", "energy_above_hull_meV_per_atom": 59}, "notes_on_the_results": {"notes": ["By their coarse meshes of k-points, the list's energies can be several meV off.", "Learned potentials relaxed some other structures of this formula and put them higher, and DFT didn't calculate them, so one may still be lower.", "Spins are parallel out to 3.65 Å, and opposed in all of the Co–Co pairs at 3.87 Å and in none at 4.28 Å. The spins form (001) layers 2.3 to 3.9 Å apart, two up and two down.", "This is the lowest state found from 14 collinear starts. The list's distances and energies, per Co, are from rougher runs with fewer k-points, on the structure relaxed from parallel spins. With the two compared states relaxed and with the full k-points, this state lies 28 meV per Co below parallel spins. The list leaves out further states, from +2.2 up."]}}